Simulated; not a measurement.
{"material": "amorphous Y₀.₇Pr₀.₃O₁.₅ on monolayer MoS₂", "family": "amorphous insulators on monolayer channels", "design": {"channel": "MoS2", "host": "Y", "guest": "Pr", "share": 0.3, "nitrogen": 0}, "what": "one cell of amorphous Y₀.₇Pr₀.₃O₁.₅", "formula": "Pr12Y28O60", "method": "Quenched from the melt with the learned potential PET-MAD, which also gave the vibrations, and relaxed with its cell in r²SCAN (our DFT code). The gap with vibrations is from one snapshot, so its difference from the gap at rest is noisy. A gap is at Γ. It passes over one filled level for every 20 anions, and up to as many empty ones that are spread over fewer than ten atoms. The optical permittivity is from r²SCAN in VASP.", "check_against_measurements": {"summary": "This method failed its check, against 20 barriers for holes by photoemission on MoS₂ and WS₂ of one or more layers. A change of insulator was 1.31 eV off (root mean square), where 0.5 was allowed and predicting no change gives 1.28. The values were 1.0 eV off, and the worst, one each of TiO₂ and ZnO, 2.5 eV. Three changes of channel on silica were 0.95 eV off, against 0.57. Six conduction edges by internal photoemission were from 0.4 eV too low to 1.4 eV too high. These figures are from before hydrogen was tethered to the anions in the melt. The channel's gap, which the barrier for electrons subtracts, is unchecked, as are the density, the permittivity and the bonds.", "properties": {}}, "known_limit": "Where our DFT code holds a lanthanide's 4f shell in the core, it uses pslibrary's PAW files with an added f projector. That projector was set by agreement with VASP, so a repeat in VASP isn't wholly independent.", "caveats": ["The learned potential treated Pr as La. DFT has Pr with its 4f shell in the core, so the edges leave out any 4f levels.", "By our own rule, a cell is partly crystallised if its cations' strongest Bragg peak is over half a perfect crystal's. Glassy ones have 0.15 to 0.4 of it, and some lie between.", "The hybrid's gaps of these glasses can miss those of real films by about 2 eV either way. Silica's is 9.9 eV against a measured 8.9 (Afanas'ev and Stesmans, 2000)."], "quench_ps": 13.8, "partly_crystallised": true, "density_g_cm3": 5.353, "optical_permittivity_zz": 3.904, "gap_ev": {"r2scan": 3.811, "hse06": 4.767, "dielectric_dependent_pbe0": 5.551, "dielectric_dependent_pbe0_with_vibrations": 5.377}, "cations": {"Pr": {"anions_around": 6.417, "median_bond_angstrom": 2.424}, "Y": {"anions_around": 5.821, "median_bond_angstrom": 2.26}}, "largest_force_left_ev_angstrom": 0.048, "structure_from_learned_potential": {"lattice_angstrom": [[11.754, 0.0, 0.0], [0.0, 11.754, 0.0], [0.0, 0.0, 11.754]], "sites_fractional": [["Pr", 0.0801, 0.1112, 0.381], ["O", 0.3123, 0.6062, 0.6955], ["O", 0.9431, 0.0013, 0.7696], ["Y", 0.7403, 0.8634, 0.082], ["Pr", 0.1073, 0.3611, 0.6077], ["Y", 0.1654, 0.296, 0.8959], ["Y", 0.2939, 0.3051, 0.3312], ["Y", 0.2172, 0.061, 0.0867], ["O", 0.2063, 0.1687, 0.2323], ["O", 0.7281, 0.1159, 0.5507], ["O", 0.2356, 0.8818, 0.1265], ["Y", 0.5345, 0.7197, 0.2968], ["O", 0.8148, 0.2131, 0.8215], ["Y", 0.0754, 0.575, 0.3462], ["O", 0.6908, 0.8, 0.3939], ["Y", 0.9914, 0.3959, 0.1328], ["Y", 0.413, 0.0815, 0.8713], ["O", 0.6926, 0.0635, 0.308], ["Pr", 0.4957, 0.0163, 0.2557], ["Y", 0.8497, 0.8344, 0.7597], ["O", 0.4942, 0.8508, 0.6179], ["O", 0.5064, 0.0618, 0.4758], ["Y", 0.9228, 0.0986, 0.9323], ["O", 0.0523, 0.9916, 0.0193], ["Y", 0.9096, 0.6004, 0.5915], ["Pr", 0.1409, 0.9467, 0.8154], ["O", 0.5474, 0.484, 0.015], ["O", 0.1439, 0.4265, 0.2494], ["Y", 0.0764, 0.8297, 0.5218], ["Pr", 0.7835, 0.1771, 0.1798], ["Pr", 0.676, 0.6063, 0.8966], ["O", 0.2077, 0.6792, 0.4394], ["Y", 0.6816, 0.453, 0.1502], ["O", 0.3379, 0.8977, 0.8723], ["Pr", 0.412, 0.4748, 0.8581], ["Pr", 0.4497, 0.2869, 0.0952], ["O", 0.7562, 0.5682, 0.4813], ["Y", 0.6393, 0.7321, 0.5624], ["O", 0.395, 0.0803, 0.6816], ["O", 0.6589, 0.4273, 0.7955], ["Y", 0.2555, 0.7974, 0.292], ["O", 0.9428, 0.2549, 0.2648], ["O", 0.6704, 0.6296, 0.2047], ["O", 0.7729, 0.7823, 0.922], ["O", 0.2551, 0.1652, 0.4909], ["Y", 0.3692, 0.2549, 0.6181], ["Y", 0.3815, 0.7761, 0.7364], ["O", 0.9919, 0.7516, 0.6751], ["O", 0.8159, 0.3527, 0.5986], ["O", 0.7102, 0.3298, 0.3105], ["O", 0.0309, 0.2583, 0.759], ["O", 0.4594, 0.2664, 0.8764], ["Y", 0.8176, 0.6731, 0.3134], ["O", 0.3802, 0.6865, 0.1982], ["O", 0.9905, 0.2325, 0.5061], ["Y", 0.883, 0.1686, 0.6487], ["Pr", 0.4055, 0.7849, 0.0238], ["O", 0.5351, 0.325, 0.5642], ["O", 0.415, 0.87, 0.3582], ["O", 0.9926, 0.2558, 0.0029], ["O", 0.9617, 0.7069, 0.4352], ["O", 0.5627, 0.853, 0.1448], ["O", 0.0088, 0.4765, 0.4872], ["O", 0.4641, 0.2108, 0.2945], ["O", 0.7923, 0.0344, 0.0435], ["O", 0.2878, 0.4006, 0.4962], ["Y", 0.6424, 0.2492, 0.8778], ["O", 0.2672, 0.3535, 0.7445], ["Pr", 0.1304, 0.617, 0.829], ["Pr", 0.2643, 0.5326, 0.1232], ["O", 0.0679, 0.7813, 0.9076], ["Y", 0.3396, 0.9803, 0.5178], ["O", 0.748, 0.6473, 0.7014], ["Y", 0.3393, 0.575, 0.5167], ["O", 0.7336, 0.8888, 0.6225], ["O", 0.4086, 0.0787, 0.0697], ["O", 0.5947, 0.0742, 0.8227], ["Y", 0.6037, 0.2146, 0.4251], ["O", 0.6492, 0.2671, 0.0663], ["O", 0.222, 0.118, 0.9041], ["Y", 0.7775, 0.9627, 0.4477], ["O", 0.8227, 0.4535, 0.0327], ["O", 0.3878, 0.421, 0.2255], ["O", 0.075, 0.4705, 0.9615], ["O", 0.3002, 0.381, 0.9965], ["Y", 0.5864, 0.0178, 0.6477], ["O", 0.1846, 0.9341, 0.4047], ["O", 0.2273, 0.8722, 0.6458], ["Pr", 0.9005, 0.3927, 0.8529], ["O", 0.0056, 0.5031, 0.7241], ["O", 0.5073, 0.6308, 0.4717], ["Y", 0.8761, 0.3679, 0.4062], ["O", 0.1251, 0.6823, 0.1985], ["O", 0.8811, 0.8018, 0.1806], ["O", 0.9057, 0.508, 0.2685], ["Y", 0.048, 0.8149, 0.087], ["O", 0.5077, 0.6899, 0.8525], ["O", 0.2969, 0.63, 0.9462], ["Y", 0.6681, 0.4493, 0.6101], ["O", 0.9562, 0.9765, 0.48]]}, "structure_after_r2scan": {"lattice_angstrom": [[11.832, 0.237, -0.309], [0.237, 11.693, 0.163], [-0.309, 0.163, 11.54]], "sites_fractional": [["Pr", 0.077, 0.1133, 0.3821], ["O", 0.315, 0.6116, 0.6965], ["O", 0.9441, 0.0086, 0.7696], ["Y", 0.7318, 0.8703, 0.0667], ["Pr", 0.1096, 0.3491, 0.6013], ["Y", 0.1694, 0.3048, 0.8972], ["Y", 0.2906, 0.3016, 0.3364], ["Y", 0.2253, 0.0646, 0.091], ["O", 0.2001, 0.1686, 0.2367], ["O", 0.7264, 0.1108, 0.5562], ["O", 0.2471, 0.8826, 0.1252], ["Y", 0.536, 0.7041, 0.3052], ["O", 0.8076, 0.2239, 0.8191], ["Y", 0.0735, 0.5767, 0.3404], ["O", 0.687, 0.7959, 0.4003], ["Y", 0.9907, 0.397, 0.1274], ["Y", 0.421, 0.0802, 0.8811], ["O", 0.6872, 0.0563, 0.3121], ["Pr", 0.499, 0.0041, 0.2657], ["Y", 0.8761, 0.8349, 0.7721], ["O", 0.4961, 0.8527, 0.631], ["O", 0.5072, 0.0546, 0.4804], ["Y", 0.9245, 0.1082, 0.9328], ["O", 0.0633, 0.9976, 0.0151], ["Y", 0.9088, 0.5944, 0.5826], ["Pr", 0.1461, 0.9639, 0.8173], ["O", 0.5484, 0.4742, 0.0185], ["O", 0.1416, 0.4277, 0.246], ["Y", 0.0798, 0.8252, 0.5168], ["Pr", 0.7816, 0.1667, 0.1888], ["Pr", 0.6795, 0.6035, 0.8901], ["O", 0.2059, 0.6762, 0.4398], ["Y", 0.6923, 0.4519, 0.1457], ["O", 0.3408, 0.903, 0.8787], ["Pr", 0.4127, 0.481, 0.8578], ["Pr", 0.46, 0.2918, 0.1102], ["O", 0.7657, 0.5529, 0.4581], ["Y", 0.6352, 0.74, 0.5741], ["O", 0.3999, 0.0775, 0.6864], ["O", 0.6198, 0.4412, 0.7817], ["Y", 0.2586, 0.7953, 0.2937], ["O", 0.9376, 0.2585, 0.2566], ["O", 0.6636, 0.6258, 0.1992], ["O", 0.7727, 0.7815, 0.9136], ["O", 0.2427, 0.1694, 0.5015], ["Y", 0.3786, 0.2616, 0.6421], ["Y", 0.3792, 0.7803, 0.7429], ["O", 0.9962, 0.7414, 0.6678], ["O", 0.8161, 0.3621, 0.6063], ["O", 0.7029, 0.3244, 0.3099], ["O", 0.0323, 0.2498, 0.7587], ["O", 0.4544, 0.2665, 0.8399], ["Y", 0.8133, 0.6756, 0.3043], ["O", 0.3793, 0.675, 0.2077], ["O", 0.9792, 0.2311, 0.5023], ["Y", 0.8805, 0.175, 0.6485], ["Pr", 0.4064, 0.7773, 0.0314], ["O", 0.5334, 0.3201, 0.5635], ["O", 0.4197, 0.8553, 0.3671], ["O", 0.9972, 0.2645, 0.9948], ["O", 0.9597, 0.7068, 0.4271], ["O", 0.5628, 0.8506, 0.1451], ["O", 0.0096, 0.4745, 0.4785], ["O", 0.4569, 0.203, 0.2981], ["O", 0.8071, 0.0332, 0.0462], ["O", 0.2858, 0.3995, 0.503], ["Y", 0.6375, 0.2607, 0.8733], ["O", 0.2582, 0.3684, 0.7476], ["Pr", 0.1279, 0.6222, 0.8197], ["Pr", 0.259, 0.5316, 0.1208], ["O", 0.0493, 0.7914, 0.8959], ["Y", 0.3391, 0.987, 0.523], ["O", 0.7478, 0.6244, 0.6943], ["Y", 0.3427, 0.5685, 0.5212], ["O", 0.7396, 0.8829, 0.633], ["O", 0.4148, 0.0886, 0.0791], ["O", 0.6013, 0.0737, 0.8378], ["Y", 0.5997, 0.2112, 0.4276], ["O", 0.6556, 0.2646, 0.0651], ["O", 0.2303, 0.1242, 0.9043], ["Y", 0.779, 0.9556, 0.4572], ["O", 0.8136, 0.4636, 0.0074], ["O", 0.385, 0.4199, 0.2379], ["O", 0.079, 0.479, 0.9635], ["O", 0.309, 0.3771, 0.0001], ["Y", 0.5919, 0.0166, 0.6594], ["O", 0.1865, 0.9341, 0.4027], ["O", 0.2235, 0.8787, 0.6501], ["Pr", 0.9045, 0.3951, 0.838], ["O", 0.0166, 0.4971, 0.7161], ["O", 0.5204, 0.6107, 0.495], ["Y", 0.8682, 0.3755, 0.4039], ["O", 0.1258, 0.6866, 0.1928], ["O", 0.8759, 0.8016, 0.1687], ["O", 0.8989, 0.5098, 0.2531], ["Y", 0.0403, 0.8206, 0.0804], ["O", 0.5052, 0.6925, 0.8671], ["O", 0.2926, 0.6334, 0.9444], ["Y", 0.6569, 0.4587, 0.5956], ["O", 0.9573, 0.9725, 0.4698]]}, "run_times": ["r²SCAN and HSE06 on the channel in our DFT code, 2 runs (3 to 12 atoms): 8 to 30 s each on 16 vCPUs (AMD EPYC, Intel Xeon).", "melt, quench and vibrations of the glass with PET-MAD, 6 runs (100 atoms): 1,886 to 2,289 s each on 4 vCPUs (AMD EPYC).", "r²SCAN relaxation of the glass in our DFT code, 6 runs (100 atoms): 121 to 597 s each on 16 vCPUs (AMD EPYC, Intel Xeon).", "levels of the glass in our DFT code, once with HSE06 and twice with dielectric-dependent PBE0, 6 runs (100 atoms): 239 to 420 s each on 16 vCPUs (AMD EPYC, Intel Xeon).", "melt and quench of the film with PET-MAD, 16 runs (112 atoms): 1,310 to 2,266 s each on 4 vCPUs (AMD EPYC).", "relaxation of the sheet on the film with PET-MAD and D3, 16 runs (148 atoms): 244 to 1,147 s each on 4 vCPUs (AMD EPYC, Intel Xeon).", "r²SCAN+rVV10 relaxation of the stack in our DFT code, 16 runs (148 atoms): 97 to 391 s each on 16 vCPUs (AMD EPYC, Intel Xeon)."]}